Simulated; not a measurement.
{"material": "amorphous B₀.₈Sc₀.₂O₁.₅ on Ge", "family": "amorphous insulators on silicon, germanium and other cubic channels", "design": {"channel": "Ge", "host": "B", "guest": "Sc", "share": 0.2, "nitrogen": 0}, "what": "one periodic stack of amorphous B₀.₈Sc₀.₂O₁.₅ and Ge(001), with two interfaces", "formula": "Sc12B48Ge88O106", "method": "A stack is periodic, with two abrupt interfaces on Ge(001), and has no native oxide, interlayer, hydrogen or fixed charge. The insulator has just enough extra anions to take the electrons of the faces' cut bonds. The insulator was melted and quenched between the faces by the learned potential PET-MAD, with every mass set to 25 u, under restraints that keep the channel whole, its back bonds free of anions, the anions apart and the film unpolarised. Then r²SCAN relaxed it for up to about eight steps at one k-point, with the channel's inner planes held, and lined up the two sides by the potentials at their atoms. The insulator's edges are medians over 6 cells of the glass alone, which PET-MAD quenched and r²SCAN relaxed. They are from PBE0 with 1/ε∞ of exact exchange, in one snapshot of PET-MAD's zero-point and 300 K vibrations. The channel's edges are HSE06's at r²SCAN's lattice, with the valence edge raised as spin–orbit coupling raises r²SCAN's. The code is our DFT code, but for the channel's lattice and spin–orbit shift and the glass's ε∞, which are VASP's.", "check_against_measurements": {"summary": "This method failed its check, against internal photoemission from one group on 12 channels and photoemission from seven groups on silicon. Between channels, a change in the insulator's conduction edge over the channel's valence edge was 0.68 eV off (root mean square), where 0.5 was allowed and predicting no change gives 0.70. A change of insulator was 0.69 eV off for electrons, against 0.64, and 0.87 for holes, against 0.92. Without silica, both were about twice as far off as predicting no change. Against internal photoemission, the conduction edges of insulators other than silica lay 0.5 eV too low on silicon, on average, and 0.5 eV too high on germanium. Barriers for holes were 0.7 eV too high on average, and Al₂O₃'s and HfO₂'s on silicon 0.9 to 2.3 eV too high. Nine of the alloy channels weren't compared, SiGe among them. The channel's gap, which the barrier for electrons subtracts, is unchecked, as are the density, the permittivity and the bonds.", "properties": {}}, "caveats": ["The potential feels no long-range field, and it sets where the ions near the interface end up, and so the interface's dipole. Melting eight pairs again in r²SCAN moved their mean barriers by up to 0.7 eV, and the standard errors leave that out.", "A stack has a gap if r²SCAN gives it over 0.3 eV at its one k-point. The others are averaged in, and the mean is unsound if they are the majority.", "By our own rule, a cell is partly crystallised if its cations' strongest Bragg peak is over half a perfect crystal's. Glassy ones have 0.15 to 0.4 of it, and some lie between.", "The hybrid's gaps of these glasses can miss those of real films by about 2 eV either way. Silica's is 9.9 eV against a measured 8.9 (Afanas'ev and Stesmans, 2000)."], "this_stack": {"electron_barrier_ev": 5.175, "hole_barrier_ev": 2.99, "r2scan_gap_at_one_k_point_ev": 1.035}, "mean_of_all_stacks": {"electron_barrier_ev": 4.499, "hole_barrier_ev": 3.667, "percent_with_a_gap": 80.0}, "partly_crystallised": false, "strongest_bragg_peak_of_the_cations": 0.143, "mean_atom_of_the_channel_faces": {"bonds_to_insulator_anions": 2.0, "bonds_to_insulator_cations": 0.0, "bonds_along_the_face": 0.0, "share_with_under_four_bonds": 0.062}, "largest_force_left_ev_angstrom": 0.192, "quench_ps": 14.7, "structure_from_learned_potential": {"lattice_angstrom": [[11.361, 0.0, 0.0], [0.0, 11.361, 0.0], [0.0, 0.0, 32.719]], "sites_fractional": [["Ge", 0.9704, 0.9652, 0.4304], ["Ge", 0.2857, 0.2676, 0.4385], ["Ge", 0.0299, 0.5202, 0.4353], ["Ge", 0.2351, 0.7285, 0.4306], ["Ge", 0.546, 0.0365, 0.4392], ["Ge", 0.7599, 0.2405, 0.4347], ["Ge", 0.5016, 0.4946, 0.431], ["Ge", 0.7738, 0.7576, 0.4203], ["Ge", 0.1367, 0.3737, 0.3944], ["Ge", 0.3946, 0.1293, 0.3941], ["Ge", 0.1284, 0.8747, 0.3902], ["Ge", 0.3775, 0.6241, 0.3886], ["Ge", 0.6406, 0.3744, 0.3914], ["Ge", 0.8805, 0.1206, 0.3896], ["Ge", 0.6258, 0.8838, 0.391], ["Ge", 0.8966, 0.6207, 0.3857], ["Ge", 0.0066, 0.2517, 0.3495], ["Ge", 0.2574, 0.0063, 0.3504], ["Ge", 0.0094, 0.755, 0.3447], ["Ge", 0.2513, 0.4975, 0.3472], ["Ge", 0.5067, 0.2554, 0.3479], ["Ge", 0.7503, 0.0032, 0.3464], ["Ge", 0.5019, 0.7548, 0.348], ["Ge", 0.7561, 0.5028, 0.3472], ["Ge", 0.125, 0.125, 0.3038], ["Ge", 0.375, 0.375, 0.3038], ["Ge", 0.125, 0.625, 0.3038], ["Ge", 0.375, 0.875, 0.3038], ["Ge", 0.625, 0.125, 0.3038], ["Ge", 0.875, 0.375, 0.3038], ["Ge", 0.625, 0.625, 0.3038], ["Ge", 0.875, 0.875, 0.3038], ["Ge", 0.0, 0.0, 0.2604], ["Ge", 0.25, 0.25, 0.2604], ["Ge", 0.0, 0.5, 0.2604], ["Ge", 0.25, 0.75, 0.2604], ["Ge", 0.5, 0.0, 0.2604], ["Ge", 0.75, 0.25, 0.2604], ["Ge", 0.5, 0.5, 0.2604], ["Ge", 0.75, 0.75, 0.2604], ["Ge", 0.125, 0.375, 0.217], ["Ge", 0.375, 0.125, 0.217], ["Ge", 0.125, 0.875, 0.217], ["Ge", 0.375, 0.625, 0.217], ["Ge", 0.625, 0.375, 0.217], ["Ge", 0.875, 0.125, 0.217], ["Ge", 0.625, 0.875, 0.217], ["Ge", 0.875, 0.625, 0.217], ["Ge", 0.0, 0.25, 0.1736], ["Ge", 0.25, 0.0, 0.1736], ["Ge", 0.0, 0.75, 0.1736], ["Ge", 0.25, 0.5, 0.1736], ["Ge", 0.5, 0.25, 0.1736], ["Ge", 0.75, 0.0, 0.1736], ["Ge", 0.5, 0.75, 0.1736], ["Ge", 0.75, 0.5, 0.1736], ["Ge", 0.125, 0.125, 0.1302], ["Ge", 0.375, 0.375, 0.1302], ["Ge", 0.125, 0.625, 0.1302], ["Ge", 0.375, 0.875, 0.1302], ["Ge", 0.625, 0.125, 0.1302], ["Ge", 0.875, 0.375, 0.1302], ["Ge", 0.625, 0.625, 0.1302], ["Ge", 0.875, 0.875, 0.1302], ["Ge", 0.9998, 0.0021, 0.0869], ["Ge", 0.2541, 0.2457, 0.0875], ["Ge", 0.0039, 0.4993, 0.0865], ["Ge", 0.2542, 0.739, 0.0863], ["Ge", 0.5111, 0.9946, 0.0871], ["Ge", 0.7526, 0.2488, 0.0849], ["Ge", 0.5027, 0.505, 0.085], ["Ge", 0.749, 0.7463, 0.0845], ["Ge", 0.1321, 0.3696, 0.0448], ["Ge", 0.3943, 0.1302, 0.047], ["Ge", 0.1238, 0.8677, 0.0482], ["Ge", 0.3913, 0.6382, 0.0381], ["Ge", 0.6415, 0.3909, 0.0422], ["Ge", 0.8843, 0.1276, 0.0409], ["Ge", 0.6144, 0.8639, 0.039], ["Ge", 0.8999, 0.6401, 0.043], ["Ge", 0.9986, 0.2687, 0.9961], ["Ge", 0.2664, 0.9912, 0.0142], ["Ge", 0.0107, 0.8129, 0.9861], ["Ge", 0.2783, 0.4782, 0.0041], ["Ge", 0.5033, 0.2705, 0.0015], ["Ge", 0.7676, 0.9805, 0.0026], ["Ge", 0.4684, 0.7837, 0.9804], ["Ge", 0.8028, 0.4911, 0.9995], ["O", 0.0947, 0.8053, 0.5819], ["O", 0.6768, 0.9416, 0.7976], ["Sc", 0.2074, 0.1203, 0.5952], ["B", 0.9041, 0.4985, 0.6653], ["O", 0.1373, 0.6239, 0.4524], ["B", 0.9291, 0.3593, 0.4962], ["O", 0.0833, 0.3061, 0.8396], ["O", 0.2997, 0.0808, 0.6496], ["O", 0.2295, 0.7127, 0.9376], ["B", 0.8062, 0.3205, 0.8997], ["B", 0.6553, 0.8249, 0.5392], ["O", 0.8993, 0.618, 0.6733], ["O", 0.7682, 0.6356, 0.8887], ["B", 0.1776, 0.6789, 0.7606], ["O", 0.0555, 0.183, 0.578], ["B", 0.5246, 0.3871, 0.6955], ["O", 0.0595, 0.8925, 0.9411], ["O", 0.6513, 0.1436, 0.4553], ["O", 0.7121, 0.7636, 0.5686], ["O", 0.6864, 0.6515, 0.665], ["O", 0.3925, 0.3826, 0.4596], ["Sc", 0.3351, 0.6098, 0.8857], ["O", 0.2292, 0.1895, 0.4795], ["O", 0.3875, 0.7833, 0.8877], ["Sc", 0.1806, 0.4032, 0.7663], ["O", 0.1358, 0.1047, 0.716], ["O", 0.3252, 0.7979, 0.4677], ["O", 0.4189, 0.5052, 0.9255], ["O", 0.1553, 0.3471, 0.7057], ["B", 0.7685, 0.614, 0.7768], ["B", 0.0779, 0.5579, 0.8529], ["O", 0.7219, 0.1531, 0.6807], ["O", 0.7585, 0.4301, 0.9017], ["O", 0.2334, 0.7851, 0.7683], ["O", 0.2316, 0.2804, 0.6245], ["B", 0.4102, 0.4616, 0.8091], ["B", 0.3219, 0.8021, 0.5096], ["O", 0.9616, 0.308, 0.5314], ["O", 0.0468, 0.6649, 0.9726], ["O", 0.6389, 0.0532, 0.8535], ["B", 0.6023, 0.7202, 0.7528], ["O", 0.1287, 0.7774, 0.6521], ["O", 0.0048, 0.4097, 0.7711], ["B", 0.794, 0.6912, 0.6695], ["O", 0.3153, 0.1759, 0.7439], ["O", 0.5795, 0.2258, 0.9572], ["B", 0.043, 0.3669, 0.6934], ["O", 0.3986, 0.4164, 0.5348], ["O", 0.223, 0.083, 0.9259], ["Sc", 0.4545, 0.2614, 0.7703], ["O", 0.9162, 0.7749, 0.908], ["O", 0.8225, 0.2925, 0.7666], ["O", 0.584, 0.3592, 0.6606], ["O", 0.5947, 0.2077, 0.7329], ["O", 0.4779, 0.0023, 0.4856], ["B", 0.1579, 0.8287, 0.6171], ["O", 0.0686, 0.2202, 0.95], ["O", 0.4022, 0.5495, 0.8348], ["Sc", 0.2518, 0.8896, 0.9175], ["B", 0.1498, 0.129, 0.954], ["O", 0.0284, 0.0349, 0.4741], ["B", 0.9926, 0.6467, 0.7881], ["B", 0.9324, 0.3343, 0.7538], ["Sc", 0.7907, 0.9794, 0.6762], ["O", 0.7696, 0.5695, 0.5907], ["O", 0.3083, 0.1699, 0.5484], ["B", 0.6123, 0.1374, 0.6997], ["O", 0.4386, 0.9209, 0.6422], ["O", 0.8616, 0.8626, 0.9858], ["O", 0.234, 0.7509, 0.5319], ["O", 0.4087, 0.8569, 0.5307], ["B", 0.9922, 0.3604, 0.8595], ["O", 0.3457, 0.9017, 0.9771], ["B", 0.4969, 0.9318, 0.5191], ["B", 0.3964, 0.3928, 0.9316], ["O", 0.0484, 0.6881, 0.752], ["Sc", 0.6506, 0.5118, 0.6302], ["Sc", 0.2888, 0.235, 0.6851], ["O", 0.4153, 0.3499, 0.7064], ["O", 0.6033, 0.4449, 0.722], ["O", 0.7132, 0.0616, 0.9599], ["B", 0.7475, 0.6457, 0.5617], ["Sc", 0.3455, 0.1516, 0.8795], ["O", 0.0677, 0.6384, 0.8205], ["B", 0.6084, 0.9493, 0.8322], ["O", 0.5353, 0.6235, 0.7537], ["O", 0.2432, 0.9184, 0.6133], ["O", 0.8605, 0.1287, 0.8102], ["B", 0.8142, 0.7484, 0.8853], ["O", 0.7241, 0.7143, 0.7595], ["Sc", 0.7368, 0.3194, 0.7033], ["B", 0.2075, 0.1159, 0.7557], ["O", 0.6756, 0.2308, 0.8132], ["O", 0.867, 0.858, 0.4478], ["O", 0.5216, 0.8744, 0.8415], ["B", 0.0885, 0.9768, 0.5039], ["B", 0.7894, 0.2131, 0.7985], ["O", 0.9404, 0.9801, 0.8894], ["B", 0.156, 0.6367, 0.956], ["B", 0.1418, 0.2101, 0.8232], ["B", 0.5419, 0.9764, 0.6564], ["O", 0.5111, 0.4337, 0.786], ["O", 0.4822, 0.1754, 0.8283], ["O", 0.1303, 0.3788, 0.5693], ["O", 0.7098, 0.6426, 0.4509], ["B", 0.9668, 0.8857, 0.9113], ["O", 0.5662, 0.8346, 0.7471], ["O", 0.512, 0.5258, 0.4846], ["O", 0.5138, 0.5043, 0.5897], ["O", 0.7555, 0.6093, 0.5207], ["O", 0.2228, 0.5724, 0.7576], ["O", 0.3837, 0.3648, 0.9787], ["O", 0.181, 0.0295, 0.5239], ["B", 0.0487, 0.2904, 0.5608], ["O", 0.731, 0.9604, 0.7304], ["O", 0.8918, 0.374, 0.979], ["O", 0.3981, 0.9829, 0.8886], ["O", 0.1378, 0.2004, 0.7809], ["O", 0.7052, 0.5149, 0.7791], ["O", 0.7496, 0.567, 0.9565], ["O", 0.9811, 0.9831, 0.6829], ["O", 0.9453, 0.3078, 0.7116], ["O", 0.0652, 0.862, 0.513], ["B", 0.0733, 0.006, 0.7077], ["O", 0.7533, 0.2222, 0.9167], ["B", 0.132, 0.8051, 0.5428], ["O", 0.3094, 0.4558, 0.5975], ["B", 0.2223, 0.3722, 0.5972], ["O", 0.9878, 0.4576, 0.4819], ["B", 0.5883, 0.5102, 0.7618], ["O", 0.1663, 0.8703, 0.8625], ["O", 0.154, 0.0854, 0.9939], ["B", 0.7023, 0.6731, 0.4917], ["O", 0.0168, 0.4514, 0.6655], ["O", 0.3791, 0.3009, 0.9079], ["Sc", 0.0057, 0.7801, 0.6926], ["O", 0.8062, 0.4333, 0.6604], ["O", 0.9043, 0.2949, 0.8771], ["O", 0.1118, 0.9002, 0.7265], ["O", 0.5975, 0.9305, 0.5425], ["O", 0.6479, 0.9454, 0.6438], ["O", 0.001, 0.9008, 0.8122], ["O", 0.9867, 0.4798, 0.8601], ["B", 0.3318, 0.9699, 0.6389], ["B", 0.5995, 0.1553, 0.8328], ["O", 0.7692, 0.8266, 0.8592], ["O", 0.1755, 0.5572, 0.8744], ["O", 0.2328, 0.9996, 0.773], ["O", 0.524, 0.0681, 0.6845], ["B", 0.1966, 0.8962, 0.7578], ["B", 0.4395, 0.8807, 0.8722], ["B", 0.2455, 0.1342, 0.5167], ["B", 0.659, 0.9093, 0.7568], ["B", 0.4131, 0.4628, 0.5761], ["B", 0.6839, 0.1713, 0.9454], ["O", 0.1905, 0.5194, 0.9622], ["O", 0.8804, 0.6181, 0.791], ["O", 0.3265, 0.3733, 0.8005], ["O", 0.836, 0.3126, 0.4736], ["B", 0.4337, 0.441, 0.498], ["O", 0.2131, 0.1417, 0.8446], ["Sc", 0.8488, 0.9744, 0.8384], ["O", 0.6477, 0.7781, 0.4997], ["B", 0.7631, 0.5441, 0.9151], ["B", 0.0842, 0.8882, 0.8376], ["O", 0.837, 0.8038, 0.6731]]}, "structure_after_r2scan": {"lattice_angstrom": [[11.361, 0.0, 0.0], [0.0, 11.361, 0.0], [0.0, 0.0, 32.719]], "sites_fractional": [["Ge", 0.9546, 0.9584, 0.4305], ["Ge", 0.2686, 0.2607, 0.4376], ["Ge", 0.0245, 0.5165, 0.4358], ["Ge", 0.2286, 0.725, 0.4324], ["Ge", 0.5348, 0.0395, 0.4384], ["Ge", 0.7436, 0.2381, 0.4303], ["Ge", 0.5284, 0.5227, 0.4306], ["Ge", 0.7583, 0.7545, 0.4177], ["Ge", 0.1282, 0.3706, 0.394], ["Ge", 0.3828, 0.1291, 0.3938], ["Ge", 0.1201, 0.8705, 0.3923], ["Ge", 0.3764, 0.6258, 0.3905], ["Ge", 0.628, 0.3727, 0.3895], ["Ge", 0.8729, 0.1171, 0.3891], ["Ge", 0.6141, 0.8848, 0.3905], ["Ge", 0.8871, 0.6148, 0.3874], ["Ge", 0.0016, 0.2487, 0.3485], ["Ge", 0.2514, 0.0009, 0.3501], ["Ge", 0.0032, 0.7501, 0.3456], ["Ge", 0.2506, 0.4961, 0.3481], ["Ge", 0.4988, 0.2512, 0.3469], ["Ge", 0.7459, 0.9992, 0.3457], ["Ge", 0.4965, 0.7525, 0.3468], ["Ge", 0.7512, 0.4975, 0.3463], ["Ge", 0.125, 0.125, 0.3038], ["Ge", 0.375, 0.375, 0.3038], ["Ge", 0.125, 0.625, 0.3038], ["Ge", 0.375, 0.875, 0.3038], ["Ge", 0.625, 0.125, 0.3038], ["Ge", 0.875, 0.375, 0.3038], ["Ge", 0.625, 0.625, 0.3038], ["Ge", 0.875, 0.875, 0.3038], ["Ge", 0.0, 0.0, 0.2604], ["Ge", 0.25, 0.25, 0.2604], ["Ge", 0.0, 0.5, 0.2604], ["Ge", 0.25, 0.75, 0.2604], ["Ge", 0.5, 0.0, 0.2604], ["Ge", 0.75, 0.25, 0.2604], ["Ge", 0.5, 0.5, 0.2604], ["Ge", 0.75, 0.75, 0.2604], ["Ge", 0.125, 0.375, 0.217], ["Ge", 0.375, 0.125, 0.217], ["Ge", 0.125, 0.875, 0.217], ["Ge", 0.375, 0.625, 0.217], ["Ge", 0.625, 0.375, 0.217], ["Ge", 0.875, 0.125, 0.217], ["Ge", 0.625, 0.875, 0.217], ["Ge", 0.875, 0.625, 0.217], ["Ge", 0.0, 0.25, 0.1736], ["Ge", 0.25, 0.0, 0.1736], ["Ge", 0.0, 0.75, 0.1736], ["Ge", 0.25, 0.5, 0.1736], ["Ge", 0.5, 0.25, 0.1736], ["Ge", 0.75, 0.0, 0.1736], ["Ge", 0.5, 0.75, 0.1736], ["Ge", 0.75, 0.5, 0.1736], ["Ge", 0.125, 0.125, 0.1302], ["Ge", 0.375, 0.375, 0.1302], ["Ge", 0.125, 0.625, 0.1302], ["Ge", 0.375, 0.875, 0.1302], ["Ge", 0.625, 0.125, 0.1302], ["Ge", 0.875, 0.375, 0.1302], ["Ge", 0.625, 0.625, 0.1302], ["Ge", 0.875, 0.875, 0.1302], ["Ge", 0.9942, 0.0086, 0.0889], ["Ge", 0.2537, 0.2435, 0.0886], ["Ge", 0.0095, 0.4948, 0.0867], ["Ge", 0.2503, 0.7408, 0.0857], ["Ge", 0.508, 0.9942, 0.0886], ["Ge", 0.7454, 0.2535, 0.0866], ["Ge", 0.4958, 0.5102, 0.085], ["Ge", 0.7486, 0.7512, 0.0827], ["Ge", 0.1297, 0.3605, 0.0448], ["Ge", 0.3896, 0.1261, 0.0476], ["Ge", 0.1201, 0.8787, 0.0502], ["Ge", 0.3857, 0.6425, 0.036], ["Ge", 0.6222, 0.3835, 0.043], ["Ge", 0.8725, 0.1315, 0.0436], ["Ge", 0.5993, 0.8615, 0.0398], ["Ge", 0.8851, 0.6139, 0.0408], ["Ge", 0.9829, 0.2677, 0.999], ["Ge", 0.2597, 0.9949, 0.014], ["Ge", 0.9912, 0.8398, 0.9915], ["Ge", 0.2629, 0.4817, 0.0049], ["Ge", 0.4852, 0.2668, 0.0014], ["Ge", 0.7441, 0.9918, 0.009], ["Ge", 0.4541, 0.7932, 0.9788], ["Ge", 0.7756, 0.4749, 0.9996], ["O", 0.0471, 0.7792, 0.5799], ["O", 0.614, 0.9195, 0.7976], ["Sc", 0.1479, 0.1257, 0.5917], ["B", 0.8275, 0.4865, 0.6604], ["O", 0.1288, 0.6215, 0.4535], ["B", 0.9004, 0.3678, 0.4911], ["O", 0.0429, 0.3178, 0.8332], ["O", 0.2322, 0.0845, 0.647], ["O", 0.1544, 0.7362, 0.9596], ["B", 0.7784, 0.3116, 0.8993], ["B", 0.6306, 0.8073, 0.5342], ["O", 0.8206, 0.6058, 0.669], ["O", 0.7301, 0.6264, 0.8902], ["B", 0.0887, 0.6679, 0.7613], ["O", 0.9947, 0.1834, 0.5743], ["B", 0.4502, 0.3812, 0.6912], ["O", 0.0058, 0.9033, 0.9424], ["O", 0.6448, 0.1398, 0.4556], ["O", 0.6879, 0.7426, 0.5624], ["O", 0.6102, 0.6376, 0.6561], ["O", 0.3693, 0.3695, 0.4559], ["Sc", 0.2751, 0.5945, 0.8812], ["O", 0.2068, 0.171, 0.4756], ["O", 0.3264, 0.765, 0.8919], ["Sc", 0.0912, 0.3877, 0.7682], ["O", 0.053, 0.0926, 0.7144], ["O", 0.3086, 0.7927, 0.4723], ["O", 0.3298, 0.4858, 0.926], ["O", 0.0727, 0.3392, 0.706], ["B", 0.6981, 0.5952, 0.7757], ["B", 0.0137, 0.5795, 0.856], ["O", 0.6384, 0.1372, 0.675], ["O", 0.7288, 0.4194, 0.9052], ["O", 0.1493, 0.7725, 0.7659], ["O", 0.1647, 0.287, 0.6221], ["B", 0.3361, 0.444, 0.8032], ["B", 0.3009, 0.8091, 0.5137], ["O", 0.9047, 0.3075, 0.5262], ["O", 0.9839, 0.6751, 0.9948], ["O", 0.5571, 0.0379, 0.8506], ["B", 0.5385, 0.7047, 0.7495], ["O", 0.0439, 0.7688, 0.652], ["O", 0.9141, 0.385, 0.772], ["B", 0.7161, 0.6778, 0.6638], ["O", 0.2385, 0.1633, 0.7386], ["O", 0.5602, 0.2262, 0.9568], ["B", 0.9629, 0.3584, 0.6911], ["O", 0.3352, 0.43, 0.5253], ["O", 0.1811, 0.0674, 0.9262], ["Sc", 0.3781, 0.2472, 0.7644], ["O", 0.8608, 0.7761, 0.914], ["O", 0.7375, 0.2659, 0.7604], ["O", 0.5057, 0.3532, 0.6556], ["O", 0.5174, 0.2004, 0.7273], ["O", 0.4633, 0.0028, 0.4842], ["B", 0.0832, 0.8179, 0.6177], ["O", 0.0427, 0.2143, 0.9522], ["O", 0.3252, 0.5289, 0.8308], ["Sc", 0.1964, 0.8828, 0.9186], ["B", 0.1233, 0.1241, 0.956], ["O", 0.9997, 0.031, 0.4753], ["B", 0.9094, 0.6458, 0.7917], ["B", 0.8462, 0.3154, 0.7505], ["Sc", 0.7068, 0.9644, 0.6725], ["O", 0.7161, 0.5421, 0.5843], ["O", 0.2569, 0.189, 0.5483], ["B", 0.5325, 0.1225, 0.6962], ["O", 0.3476, 0.9051, 0.6458], ["O", 0.8403, 0.8678, 0.9991], ["O", 0.2144, 0.7622, 0.5377], ["O", 0.3867, 0.8717, 0.533], ["B", 0.9528, 0.3641, 0.8566], ["O", 0.3288, 0.904, 0.9757], ["B", 0.4808, 0.9326, 0.5176], ["B", 0.3423, 0.3705, 0.9328], ["O", 0.9599, 0.6793, 0.7541], ["Sc", 0.5826, 0.4964, 0.6219], ["Sc", 0.2113, 0.2376, 0.6819], ["O", 0.341, 0.3446, 0.7032], ["O", 0.5319, 0.435, 0.7177], ["O", 0.6905, 0.0602, 0.9637], ["B", 0.7104, 0.6214, 0.5557], ["Sc", 0.2856, 0.136, 0.8762], ["O", 0.985, 0.6566, 0.8245], ["B", 0.5421, 0.9285, 0.8312], ["O", 0.4676, 0.6107, 0.752], ["O", 0.1537, 0.9204, 0.6173], ["O", 0.782, 0.1246, 0.8121], ["B", 0.7656, 0.7437, 0.8885], ["O", 0.6611, 0.6931, 0.7546], ["Sc", 0.6589, 0.3042, 0.6972], ["B", 0.1326, 0.1019, 0.7517], ["O", 0.5894, 0.2088, 0.8064], ["O", 0.8482, 0.8512, 0.4475], ["O", 0.4651, 0.845, 0.8435], ["B", 0.061, 0.9738, 0.5049], ["B", 0.7063, 0.196, 0.7944], ["O", 0.8781, 0.9792, 0.8915], ["B", 0.098, 0.6438, 0.9748], ["B", 0.0822, 0.2036, 0.8214], ["B", 0.4557, 0.9541, 0.6581], ["O", 0.4387, 0.4186, 0.7817], ["O", 0.3998, 0.1574, 0.8244], ["O", 0.0668, 0.3807, 0.5658], ["O", 0.6597, 0.6237, 0.4446], ["B", 0.9077, 0.8884, 0.9143], ["O", 0.5041, 0.8196, 0.7455], ["O", 0.4882, 0.5134, 0.4831], ["O", 0.4528, 0.5044, 0.581], ["O", 0.7207, 0.5879, 0.5138], ["O", 0.1292, 0.559, 0.7623], ["O", 0.3609, 0.3554, 0.9792], ["O", 0.1471, 0.0325, 0.5264], ["B", 0.9887, 0.2906, 0.5569], ["O", 0.6633, 0.9536, 0.7298], ["O", 0.8739, 0.3667, 0.9802], ["O", 0.3357, 0.9643, 0.8848], ["O", 0.0698, 0.1847, 0.7802], ["O", 0.6336, 0.4967, 0.777], ["O", 0.729, 0.5613, 0.9582], ["O", 0.8961, 0.9734, 0.6815], ["O", 0.8636, 0.3005, 0.7081], ["O", 0.0422, 0.8584, 0.5132], ["B", 0.9873, 0.9956, 0.7068], ["O", 0.7318, 0.2107, 0.9163], ["B", 0.1024, 0.7984, 0.5439], ["O", 0.2518, 0.4522, 0.5906], ["B", 0.1608, 0.3744, 0.5926], ["O", 0.9774, 0.4588, 0.4828], ["B", 0.518, 0.4952, 0.758], ["O", 0.1069, 0.8677, 0.865], ["O", 0.1461, 0.0927, 0.9964], ["B", 0.6599, 0.6519, 0.4871], ["O", 0.9407, 0.4411, 0.6622], ["O", 0.334, 0.2747, 0.9105], ["Sc", 0.9205, 0.77, 0.6918], ["O", 0.7309, 0.4195, 0.6555], ["O", 0.8743, 0.2909, 0.8753], ["O", 0.0208, 0.8905, 0.7273], ["O", 0.5867, 0.9183, 0.5376], ["O", 0.5591, 0.9195, 0.644], ["O", 0.9443, 0.9062, 0.8143], ["O", 0.9443, 0.4816, 0.8615], ["B", 0.2483, 0.9669, 0.6403], ["B", 0.5171, 0.1355, 0.8279], ["O", 0.7167, 0.8204, 0.8628], ["O", 0.1053, 0.6012, 0.8803], ["O", 0.1603, 0.9858, 0.7687], ["O", 0.4454, 0.0456, 0.6865], ["B", 0.1135, 0.8843, 0.7554], ["B", 0.379, 0.8589, 0.8724], ["B", 0.21, 0.1379, 0.5159], ["B", 0.5949, 0.8959, 0.7558], ["B", 0.3507, 0.465, 0.5668], ["B", 0.6624, 0.1665, 0.9461], ["O", 0.1315, 0.5298, 0.9781], ["O", 0.8017, 0.6034, 0.7966], ["O", 0.2534, 0.3578, 0.7943], ["O", 0.8192, 0.3405, 0.4608], ["B", 0.3957, 0.4362, 0.4908], ["O", 0.1396, 0.135, 0.8471], ["Sc", 0.7885, 0.9695, 0.8394], ["O", 0.6092, 0.7576, 0.4954], ["B", 0.7337, 0.5353, 0.9166], ["B", 0.0273, 0.8891, 0.8394], ["O", 0.7553, 0.7909, 0.67]]}, "definitions": "The barrier for holes is the channel's valence edge less the insulator's, and that for electrons is the insulator's conduction edge less the channel's. By our own rule, the glass's valence edge passes over one filled level for every 20 anions, which in oxides usually puts it 0.2 to 0.7 eV under the highest, and with nitrogen can put it further. Its conduction edge passes over up to as many empty levels that are spread over fewer than ten atoms.", "run_times": ["r²SCAN and HSE06 on the channel's crystal in our DFT code (8 atoms): 44 s on 16 vCPUs (Intel Xeon).", "melt, quench and vibrations of the glass with PET-MAD, 6 runs (125 atoms): 2,431 to 2,560 s each on 4 vCPUs (AMD EPYC).", "r²SCAN relaxation of the glass in our DFT code, 6 runs (125 atoms): 290 to 943 s each on 16 vCPUs (AMD EPYC).", "levels of the glass in our DFT code, once with HSE06 and twice with dielectric-dependent PBE0, 6 runs (125 atoms): 259 to 428 s each on 16 vCPUs (AMD EPYC, Intel Xeon).", "melt and quench of the insulator on the channel with PET-MAD, 10 runs (254 atoms): 659 to 2,481 s each on 16 vCPUs (AMD EPYC, Intel Xeon).", "r²SCAN relaxation of the stack in our DFT code, 10 runs (254 atoms): 330 to 753 s each on 16 vCPUs (AMD EPYC, Intel Xeon)."]}